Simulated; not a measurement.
{"formula": "Ca5GeBi2", "space_group": "Pnma", "property": "relaxed structure and formation energy", "method": {"name": "r²SCAN+rVV10", "program": "our DFT code"}, "notes": ["A learned potential took the relaxation's first steps, and DFT finished it. No distortion of lower symmetry was looked for, except any that an order of spins or orbitals brings, so the crystal may be unstable against one.", "The values with spin–orbit coupling rest on a further run, with no atom moved. All the others leave it out. In our tests on six compounds, our DFT code and VASP differed by 0.01 eV per atom on average in the coupling's effect on the formation energy.", "The hull is built from a list of measured and predicted phases of these elements, in the same method. Most of those were relaxed by a learned potential and then loosely by DFT, which in a few left the potential's cell as it was.", "Without spin–orbit coupling, which lowers free atoms of Tl, Pb, Bi and Po, the cohesive energy is too high.", "A label such as Ca1 counts that element's sites, in the structure's order.", "The formation energy is relative to fcc Ca, diamond Ge and rhombohedral Bi.", "Our list of phases has no other structure of this formula, so none was compared.", "Without spin–orbit coupling, the gap in r²SCAN+rVV10 of a compound of Pb, Bi or Po can be far wider than the real one, as it is in PbTe and Bi₂Te₃.", "With spin–orbit coupling a gap in r²SCAN+rVV10 is usually too narrow, so it needn't be nearer the real one than the gap without."], "caution": "Some of these results are doubtful; see the notes after them.", "values": {"formation_energy_eV_per_atom": -0.97, "energy_above_hull_meV_per_atom": 0, "cohesive_energy_eV_per_atom": 3.5, "band_gap_eV": 0.48, "gap_is_direct": false, "least_direct_gap_eV": 0.49, "density_g_per_cm3": 4.64, "volume_Å3_per_atom": 30.94, "magnetic_order": "none", "formation_energy_with_spin_orbit_eV_per_atom": -0.954, "band_gap_with_spin_orbit_eV": 0.33, "least_direct_gap_with_spin_orbit_eV": 0.35, "dimensions_of_bonding": 3, "is_polar": false, "nearest_neighbours_Å": {"Ca–Ge": 2.93, "Ca–Bi": 3.27}, "neighbours": {"Ca1": "1 Ge at 3.16 Å, 4 Bi (2 at 3.27 and 2 at 3.29 Å) and 7 Ca at 3.53 to 4.10 Å", "Ca2": "1 Ge at 2.93 Å, 4 Bi (2 at 3.36 and 2 at 3.42 Å) and 8 Ca at 3.91 to 4.12 Å", "Ca3": "1 Ge at 3.02 Å, 4 Bi (2 at 3.31 and 2 at 3.33 Å) and 7 Ca at 3.53 to 4.03 Å", "Ca4": "2 Ge at 2.93 and 2.99 Å (109° apart), 3 Bi (1 at 3.30, 1 at 3.39 and 1 at 3.96 Å) and 7 Ca at 3.45 to 3.95 Å", "Ge": "7 Ca at 2.93 to 3.16 Å", "Bi": "9 Ca (8 at 3.27 to 3.42 and 1 at 3.96 Å)"}, "lowest_mixture_of_other_formulas": [{"formula": "Ca5Bi3", "space_group": "Pnma", "share_of_atoms": 0.5, "formation_energy_eV_per_atom": -1.048, "structure_is_from": "the Materials Project"}, {"formula": "Ca5Ge2Bi", "space_group": "I4/mcm", "share_of_atoms": 0.5, "formation_energy_eV_per_atom": -0.874, "structure_is_from": "Alexandria"}], "energy_above_that_mixture_meV_per_atom": -9}, "structure": {"cell": {"a": 12.943, "b": 9.47, "c": 8.077}, "sites": [["Ca", "4c", 0.0005, 0.25, 0.0554], ["Ca", "4c", 0.1925, 0.25, 0.6516], ["Ca", "4c", 0.2854, 0.25, 0.176], ["Ca", "8d", 0.0802, 0.526, 0.3321], ["Ge", "4c", 0.0061, 0.25, 0.4462], ["Bi", "8d", 0.1691, 0.0054, 0.9507]], "relaxed_in": "r²SCAN+rVV10", "before_relaxation": {"source": "a guess, made by putting other elements into another crystal's structure, and relaxing or resizing it with learned potentials", "space_group": "Pnma", "cell": {"a": 13.053, "b": 9.543, "c": 8.082}, "sites": [["Ca", "4c", 0.001, 0.25, 0.055], ["Ca", "4c", 0.1929, 0.25, 0.6516], ["Ca", "4c", 0.2857, 0.25, 0.1757], ["Ca", "8d", 0.0813, 0.5254, 0.3324], ["Ge", "4c", 0.0051, 0.25, 0.4448], ["Bi", "8d", 0.169, 0.0049, 0.9504]]}}, "notes_on_the_results": {"notes": ["With a gap as narrow as this crystal's, r²SCAN+rVV10 can put the wrong valley lowest, as it does in Ge.", "The relaxed crystal is itself among the listed phases, one built by analogy with a form of Ce₅GeBi₂.", "No moments survive from a start with parallel spins.", "The band gap is indirect, from Γ to a point near k = (0, 0, 0.07). At their nearest, the two edges' k-points lie 0.06 Å⁻¹ apart. The least direct gap lies at a point near k = (0, 0, 0.07). Here k is in the reciprocal axes of the conventional cell.", "Spin–orbit coupling changes the gap by at most a third, and on average narrows the direct gaps by under a third of the least one, so the bands are taken not to be inverted by it. Its band edges weren't searched for again with spin–orbit coupling, so its gap with that may be too wide."], "on_the_method": {"known_error": "On compounds with a large volume per atom in our tests, it missed measured formation enthalpies by 0.06 eV per atom and volumes by 1.7% on average. Its competing phases and elements may have used any of our builds. Put on one zero, their energies agreed within 0.13 meV per atom in nine of ten, but about one magnetic run in fifty ended in another state."}}, "run_times": {"relaxation_and_ground_state": ["The learned potential PET-MAD, first guess at the structure, which DFT may not use (32 atoms): 10 s on 4 vCPUs (Intel Xeon).", "Our DFT code, r²SCAN+rVV10 single point, 3 runs (32 atoms): from 12 s (18 k-points) to 22 s (54 k-points) on 16 vCPUs (AMD EPYC), summing to 56 s.", "Our DFT code, r²SCAN+rVV10 relaxation (32 atoms, 24 k-points, 4 steps): 26 s on 16 vCPUs (AMD EPYC).", "Our DFT code, r²SCAN+rVV10 single point with band energies, 3 runs (32 atoms, 24 k-points): from 17 s (bands at 7 k-points) to 51 s (bands at 57 k-points) on 16 vCPUs (AMD EPYC), summing to 87 s.", "Our DFT code, r²SCAN+rVV10+SOC single point with band energies (32 atoms, 18 k-points, bands at 14 k-points): 70 s on 16 vCPUs (AMD EPYC).", "Together these used 64 vCPU-minutes."]}}